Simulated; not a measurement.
{"formula": "Ba2N", "space_group": "R-3m", "property": "one free layer's structure and bands, and the energy to peel it off the crystal", "method": {"name": "r²SCAN+rVV10", "program": "dft", "known_error": "In our tests its exfoliation energies lay within the wide scatter of measurements for three crystals and 35% under the one measurement for a fourth, and of gapless layers only graphene has been compared, whose work function it put 0.3 eV too low."}, "notes": ["The layer's values leave out spin–orbit coupling.", "The layer was relaxed with about 14 Å of vacuum between its images, keeping its symmetry, and wasn't tested for distortions or unstable vibrations. Its cell is converged to about 0.3% by its stress, with any steps made between relaxations in fixed cells.", "The space group and the ground state are the bulk crystal's, as are the sizes of the errors in the later notes, though their warnings about the method hold for the layer too."], "caution": "Some of these results are doubtful; see the notes after them.", "values": {"exfoliation_energy_meV_per_Å2": 49.5, "exfoliation_energy_meV_per_atom": 226, "layer_band_gap_eV": 0.0, "layer_states_at_fermi_level_per_eV_per_atom": 1.04, "layer_work_function_eV": 3.23, "layer_magnetic_order": "none", "layer_thickness_between_outermost_nuclei_Å": 3.0, "layer_strain_when_freed_percent": -1.2, "layer_spacing_in_the_crystal_Å": 7.59, "shortest_contact_between_layers_Å": 5.15}, "structure": {"free_layer": {"layer_group_in_its_standard_setting": "p-3m1", "cell": {"a": 3.93, "b": 3.93, "gamma": 120.0}, "columns": ["element", "x", "y", "height_Å"], "atoms": [["Ba", 0.3333, 0.6667, -1.499], ["Ba", 0.6667, 0.3333, 1.499], ["N", 0.0, 0.0, 0.0]], "relaxed_in": "r²SCAN+rVV10"}, "bulk_crystal": {"cell": {"a": 3.98, "c": 22.763}, "sites": [["Ba", "6c", 0, 0, 0.2679], ["N", "3a", 0, 0, 0]], "relaxed_in": "r²SCAN+rVV10", "starting_structure": "a measured one from the Crystallography Open Database"}}, "ground_state": {"method": "r²SCAN+rVV10", "program": "dft", "energy_above_hull_meV_per_atom": 0, "magnetic_order": "none"}, "notes_on_the_results": {"notes": ["The shortest contact between the crystal's layers is Ba–Ba, which may be partly a chemical bond, unlike those in the van der Waals crystals of our tests."]}, "run_times": {"this_property": ["r²SCAN+rVV10 single point, 5 runs (3 atoms): from 6 s (196 k-points, cell with vacuum) to 37 s (1,764 k-points) on 4 vCPUs (AMD EPYC), summing to 88 s.", "r²SCAN+rVV10 single point (3 atoms, 1,764 k-points): 9 s on 16 vCPUs (AMD EPYC).", "r²SCAN+rVV10 relaxation in a fixed cell, 3 runs (3 atoms, 196 k-points, cell with vacuum, 3 steps): 17 to 39 s each on 4 vCPUs (AMD EPYC), summing to 75 s.", "r²SCAN+rVV10 single point with band energies (3 atoms, 196 k-points, bands at 115 k-points, cell with vacuum): 9 s on 4 vCPUs (AMD EPYC).", "Together these used 14 vCPU-minutes."]}}